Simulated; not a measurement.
{"material": "Pd₅Pb₃", "family": "compounds of solder joints and wire bonds", "design": {"compound": "Pd5Pb3", "pad": "Pd", "solder": "Pb"}, "formula": "Pd5Pb3", "started_from": "a structure of the plain compound from a list of calculated crystals, which a learned potential may have relaxed", "space_group_of_that_start": "C2", "method": "r²SCAN, at 0 K, with the cell and atoms relaxed and without spin–orbit coupling", "check_against_measurements": {"summary": "For plain compounds the change of volume passed its check against diffraction, where differences between two missed by 1.6 percentage points (root mean square, 106 crystals), or 2.1 for those of Fe and Co (19). Differences in the heat missed calorimetry's by 11 kJ for each mole of atoms on 44 crystals, and by 9 on 8 of Fe and Co. Young's modulus was compared with measurements on 15, one of them calculated in another structure, while Fe₃Al, tried later, gave no value. The energy above rivals is unchecked.", "properties": {"change of volume": {"bar": "met", "least_change_taken_as_resolved": "2.2 percentage points"}, "heat of reaction": {"bar": "missed, with an error in a change of 11 kJ for each mole of atoms, against a bar of 8 and 27 for predicting no change", "least_change_taken_as_resolved": "11.1 kJ/mol of atoms"}, "Young's modulus": {"bar": "missed, with an error in a ratio of a factor of 1.33, against a bar of 1.22 and 1.58 for predicting no change", "least_change_taken_as_resolved": "34%"}}}, "warnings": "The compound is in the lowest of the ordered structures that were tried, which isn't always the one that is known, and it may form only when hot or under pressure. Most measured compounds of Cu, Ni, Fe and Co give out more heat than is calculated, so a positive heat needn't mean that one doesn't form. The rivals are the elements and a list of binary compounds, calculated in the same way, with no solid solutions or ternary compounds. Phonons aren't tested.", "volume_change_on_forming_from_the_solid_elements_percent": -9.77, "heat_of_formation_kJ_per_mole_of_atoms": -29.08, "energy_above_its_rivals_kJ_per_mole_of_atoms": -0.57, "rivals_lowest_mixture_by_shares_of_the_atoms": {"Pd3Pb": 0.7, "PdPb2": 0.3}, "largest_move_of_an_atom_on_relaxing_angstrom": 0.07, "largest_strain_of_the_cells_shape_percent": 0.3, "passes_the_test_of_stability": true, "test_of_stability": "On relaxing, no atom moves by over 0.6 Å and the cell's shape strains by at most 12%. The crystal also lies at most 5 kJ for each mole of atoms above its rivals, or, if the compound without additives already lies above its own rivals, at most 5 kJ more than that.", "volume_cubic_angstrom_per_atom": 18.958, "density_g_per_cm3": 12.632, "structure_before_relaxing": {"cell_angstrom": [[6.2387, -3.9146, 0.0], [6.2387, 3.9146, 0.0], [-3.8618, 0.0, 6.3825]], "symbols": ["Pd", "Pd", "Pd", "Pd", "Pd", "Pd", "Pd", "Pd", "Pd", "Pd", "Pb", "Pb", "Pb", "Pb", "Pb", "Pb"], "fractional_positions": [[0.62374, 0.03732, 0.65628], [0.96268, 0.37626, 0.34373], [0.20726, 0.95509, 0.41196], [0.04491, 0.79274, 0.58804], [0.5504, 0.28402, 0.08511], [0.71598, 0.4496, 0.91489], [0.37537, 0.1164, 0.24138], [0.8836, 0.62463, 0.75862], [0.7955, 0.86822, 0.16755], [0.13178, 0.2045, 0.83245], [0.58923, 0.70345, 0.28978], [0.29655, 0.41077, 0.71022], [0.98878, 0.01122, 0.0], [0.75902, 0.24098, 0.5], [0.16394, 0.53473, 0.20704], [0.46527, 0.83606, 0.79296]]}, "structure_after_relaxing": {"cell_angstrom": [[6.1921, -3.8735, 0.0118], [6.1921, 3.8735, 0.0118], [-3.8209, 0.0, 6.316]], "symbols": ["Pd", "Pd", "Pd", "Pd", "Pd", "Pd", "Pd", "Pd", "Pd", "Pd", "Pb", "Pb", "Pb", "Pb", "Pb", "Pb"], "fractional_positions": [[0.62163, 0.03574, 0.65849], [0.96426, 0.37837, 0.34151], [0.20431, 0.95374, 0.40791], [0.04626, 0.79569, 0.59209], [0.55246, 0.28942, 0.09201], [0.71058, 0.44754, 0.90799], [0.37835, 0.12161, 0.24995], [0.87839, 0.62165, 0.75005], [0.7925, 0.86489, 0.15861], [0.13511, 0.2075, 0.84139], [0.59072, 0.7059, 0.28812], [0.2941, 0.40928, 0.71188], [0.98893, 0.01107, 0.0], [0.76774, 0.23226, 0.5], [0.16597, 0.53729, 0.21183], [0.46271, 0.83403, 0.78817]]}, "hill_moduli_GPa": {"young": 82.4, "bulk": 111.5, "shear": 29.9}, "elastic_constants_in_the_relaxed_structures_axes_GPa": [[153.5, 91.3, 90.8, 0.0, -0.7, -0.0], [91.3, 166.3, 88.2, 0.0, 1.9, 0.0], [90.8, 88.2, 146.4, 0.0, 6.8, 0.0], [0.0, 0.0, 0.0, 27.5, -0.0, 1.8], [-0.7, 1.9, 6.8, -0.0, 28.1, 0.0], [-0.0, 0.0, 0.0, 1.8, 0.0, 30.1]], "elasticity": "Voigt order xx, yy, zz, yz, xz, xy, with engineering shears, from stresses under strains of about 1% with the atoms relaxed. The moduli are Hill's means for random grains.", "run_times": ["r²SCAN relaxation of the cell, 2 runs (16 atoms): 268 to 291 s each on 16 vCPUs (AMD EPYC, Intel Xeon).", "r²SCAN relaxation in a strained cell, 10 runs (16 atoms): 249 to 1,006 s each on 16 vCPUs (AMD EPYC, Intel Xeon).", "r²SCAN bands in the DFT code (16 atoms): 69 s on 16 vCPUs (AMD EPYC)."]}